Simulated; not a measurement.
{"formula": "SrFeGe", "space_group": "P4/nmm", "property": "magnetocrystalline anisotropy and orbital moments", "method": {"name": "r²SCAN with spin–orbit coupling, in the projected form, by second variation, summed by tetrahedra", "program": "dft", "known_error": "On 20 ferromagnetic metals in our tests, given their measured structures and orders, it had the measured easy direction for 16 and the anisotropy constant within a factor of two for 10, but another order can reverse its sign. r²SCAN has no unique form for spins that can tilt. On 60 random magnets with small cells, in the DFT code but with smearing, older PAW data and coarser k-meshes, the spin–orbit part in its multicollinear form, which we trust less, differed from the projected form's by a median of 21%, and had the other sign for 6. In the projected form, second variation came within 10% of self-consistent runs for 56 of the 58 of those that had both."}, "notes": ["These values belong to the calculated collinear order, which may well not be the real one, and another order would have others.", "In the calculated order, spins are opposed in half of the Fe–Fe pairs at 3.04 Å and in all at 4.30 Å. The real crystal's pattern can be another.", "The anisotropy is for 0 K, and includes the dipolar energy. We haven't tested the orbital moments against measurements.", "The remaining notes are on the crystal's structure and ground state.", "r²SCAN puts the magnetic metals Cr, Fe and Co too low in energy beside many of their compounds, so one that has been made can seem unstable, most of all where that element is among its competing phases.", "r²SCAN+rVV10 can give a metal moments that are too large, or that the real one lacks, and can choose the wrong order."], "caution": "The crystal's structure or ground state is in some doubt; see the notes after the results.", "structure": {"origin_choice": 2, "cell": {"a": 4.3, "c": 7.256}, "sites": [["Sr", "2c", 0.25, 0.25, 0.3251], ["Fe", "2a", 0.75, 0.25, 0], ["Ge", "2c", 0.25, 0.25, 0.8119]], "relaxed_in": "r²SCAN+rVV10", "starting_structure": "a guess, made by putting other elements into a known structure and scaling its cell"}, "values": {"anisotropy_constant_MJ_per_m3": 0.16, "anisotropy_energy_meV_per_magnetic_atom": 0.065, "easy_axis": "[1 −1 0]", "hard_axis": "[110]", "direction_is_clear_of_the_k_point_error": true, "orbital_moments_μB": {"spins along [1 −1 0]": {"Fe": 0.064}, "spins along c": {"Fe": 0.066}}}, "ground_state": {"method": "r²SCAN+rVV10", "program": "dft", "energy_above_hull_meV_per_atom": 168, "magnetic_order": "antiferromagnetic"}, "notes_on_the_results": {"notes": ["Spin–orbit coupling is added to the collinear state by second variation. In r²SCAN the spin moments within atomic spheres are Fe ±2.93 μB.", "The easiest direction is [1 −1 0]. Spins along c cost 0.065 meV per magnetic atom more, and along [110], the hardest, 0.134. The barrier between the first two is K = 0.155 MJ/m³, to within about 0.001 from the k-points and how they are summed. The order has less symmetry than the crystal, and these directions are for one of its domains.", "In meV per magnetic atom, the energy along c less that along [1 −1 0] is made of +0.0313 from spin–orbit coupling in second variation with smearing, −0.0003 from removing the smearing and +0.0340 from the dipolar fields between the atoms (without a sample's shape). Half the change in each element's spin–orbit energy is Sr −0.0333, Fe +0.0404, Ge +0.0234. That splits what two elements cause together equally between them, and would add up to the first part if second order were exact.", "Orbital moments are means over a site's atoms, projected on orthogonalised (Löwdin) atomic orbitals, in second variation, and positive where parallel to the atom's spin.", "The dipolar part is summed over the spin density of the run without spin–orbit coupling. It leaves out each atom's field on itself, taking an atom to be all the points that lie nearest to it. With touching spheres as the atoms, it would be +0.0317 meV per magnetic atom, in place of +0.0340.", "In its projected form, r²SCAN sees the spin density only along the direction that is being tested, so a tilt of the spins away from that direction has no exchange field.", "The finest k-mesh has 1,176 points. The directions' energies are summed on it by tetrahedra, which have no smearing but converge more slowly with the k-mesh. The density, the spin and orbital moments and the elements' shares have a Gaussian smearing of 0.1 eV. The PAW data and the cutoff, of 561 eV, are the defaults of the DFT code.", "The remaining notes are on the crystal's structure and ground state.", "The crystal's relaxation moved far from the starting structure.", "The crystal's strongest bonds, judged by their lengths, formed layers before its relaxation, and now form a three-dimensional network.", "In its magnetic order, a distortion strains the crystal by up to 1.3%, which is averaged out in the structure that is given."]}, "run_times": {"this_property": ["r²SCAN single point (12 atoms, 147 k-points, spin-polarised): 25 s on 4 vCPUs (Intel Xeon).", "NumPy and SciPy, dipolar sum over the spin density: 7 s on 4 vCPUs (Intel Xeon).", "r²SCAN single point with force-theorem magnetic anisotropy, continued from the converged state (12 atoms, 147 k-points, 1,176-point k-mesh for the non-self-consistent bands, spin-polarised): 5.8 min on 4 vCPUs (Intel Xeon).", "Together these used 25 vCPU-minutes."]}}